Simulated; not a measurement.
{"formula": "YFe2B2", "space_group": "I4/mmm", "property": "surface energy and work function", "of": {"face": "(1 0 1)", "termination": "B, with Fe at 0.38 Å beneath it as cut"}, "method": {"name": "r²SCAN on a slab", "program": "dft", "known_error": "In our r²SCAN tests on four faces of Fe and Ni, work functions were 0.25 to 1.0 eV too low, and Fe's mean surface energy matched measurement; other magnets' are untested."}, "notes": ["The slab was started in the crystal's magnetic order, and no other was tried at the face.", "The surface stress is rough: in our test on one face of a metal, it went from 0.8 to 1.9 N/m with the mesh and the thickness.", "The moments are sizes, for each element's outermost atoms, however deep those lie. Each is within a sphere whose radius is about 0.4 of its atom's shortest bond, so a change in that bond at the face changes the value by that alone.", "The slab is bare and stoichiometric. A learned potential (PET-OMat) chose its cut and starting positions, from which r²SCAN relaxed it. A reconstruction may have been missed, and no other thickness was tried.", "The remaining notes are on the crystal's structure and ground state.", "r²SCAN puts the magnetic metals Cr, Fe and Co too low in energy beside many of their compounds, so one that has been made can seem unstable, most of all where that element is among its competing phases.", "r²SCAN can give a metal moments that are too large, or that the real one lacks, and can choose the wrong order."], "caution": "The crystal's structure or ground state is in some doubt; see the notes after the results.", "structure": {"cell": {"a": 3.461, "c": 9.954}, "sites": [["Y", "2a", 0, 0, 0], ["Fe", "4d", 0, 0.5, 0.25], ["B", "4e", 0, 0, 0.3667]], "relaxed_in": "r²SCAN", "starting_structure": "a calculated one from the Materials Project", "slab": {"atoms": 20, "thickness_A": 13.1, "surface_cell": {"a": 3.46, "b": 5.55, "gamma": 108.2}}}, "values": {"surface_energy_J_per_m2": 2.4, "work_function_eV": 4.62, "tensile_surface_stress_averaged_over_directions_N_per_m": 0.5, "outer_atoms_move_out_from_slab_middle_A": {"B": -0.23}, "moment_within_spheres_of_topmost_atoms_μB": {"Fe": 1.94}, "their_moment_within_spheres_in_the_crystal_μB": {"Fe": 1.69}}, "ground_state": {"method": "r²SCAN", "program": "dft", "energy_above_hull_meV_per_atom": 48, "magnetic_order": "ferromagnetic", "kind_of_order_is_decided_in_this_method": false}, "notes_on_the_results": {"notes": ["The cut breaks 21.9 Y–B (2.78 Å), 11.0 Fe–B (2.08 Å), 11.0 Fe–Fe (2.45 Å), 11.0 Y–Fe (3.03 Å) and 5.5 Y–Y (3.46 Å) bonds per nm², for the two new faces together.", "Another cut of this face gives 2.62 J/m².", "The remaining notes are on the crystal's structure and ground state.", "Learned potentials relaxed some other structures of this formula and put them higher, and DFT didn't calculate them, so one may still be lower.", "The magnetic order is undecided, since the lowest states are too close to rank with confidence."]}, "run_times": {"this_property": ["The learned potential PET-OMat, first guess at the structure, which DFT may not use (5 atoms): 13 s on 4 vCPUs (AMD EPYC).", "The learned potential PET-OMat, screening and relaxations of candidate slabs, 3 runs (at most 96 atoms): from 36 s (1 face) to 98 s (13 faces) on 16 vCPUs, summing to 3.2 min.", "r²SCAN relaxation in a fixed cell, 5 runs (spin-polarised, cell with vacuum): from 24 s (15 atoms, 121 k-points, 5 steps) to 2.0 min (40 atoms, 44 k-points, 7 steps) on 16 vCPUs (AMD EPYC), summing to 6.0 min.", "r²SCAN single point, 8 runs (spin-polarised): from 30 s (15 atoms, 256 k-points, cell with vacuum) to 1.9 min (40 atoms, 96 k-points, cell with vacuum) on 16 vCPUs (AMD EPYC), summing to 9.1 min.", "r²SCAN single point, 2 runs (5 atoms, 3,584 k-points, spin-polarised): 63 s to 2.0 min each on 4 vCPUs (AMD EPYC).", "Together these used 5.1 vCPU-hours.", "These runs were for 5 cuts of its faces together."]}}